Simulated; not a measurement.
{"formula": "Mg3AuZn", "space_group": "Imma", "property": "plasma frequency and Fermi velocity", "method": {"name": "r²SCAN", "program": "The DFT code and BoltzTraP2 26.3.1", "known_error": "In our tests on 28 metals, its plasma frequencies missed the measured ones by 13% in the median and were mostly too high, most of all in the magnets Fe and FeSn, at 1.7 and 2.6 times the measured."}, "notes": ["BoltzTraP2 interpolated the bands from 5040 irreducible k-points. The sums over the Fermi surface are at 300 K, without spin–orbit coupling. The plasma frequency is Drude's, unscreened. All electrons are taken to have one mean free path λ, which isn't calculated. Correlations that make electrons heavier are left out."], "structure": {"cell": {"a": 4.491, "b": 13.093, "c": 13.659}, "sites": [["Mg", "8h", 0, 0.1166, 0.0016], ["Mg", "8h", 0, 0.122, 0.6664], ["Mg", "8h", 0, 0.1242, 0.3407], ["Au", "8h", 0, 0.0038, 0.1689], ["Zn", "4e", 0, 0.25, 0.5065], ["Zn", "4e", 0, 0.25, 0.8455]], "relaxed_in": "r²SCAN", "starting_structure": "a calculated one from the Alexandria database"}, "values": {"plasma_frequency_eV": 4.79, "rms_fermi_velocity_1e5_m_per_s": 7.07, "resistivity_times_mean_free_path_1e-16_ohm_m2": 16.3, "lowest_plasma_frequency_eV": 4.15, "highest_plasma_frequency_eV": 5.75, "resistivity_times_mean_free_path_along_best_axis_1e-16_ohm_m2": 11.8, "resistivity_times_mean_free_path_along_worst_axis_1e-16_ohm_m2": 21.6}, "ground_state": {"method": "r²SCAN", "program": "dft", "energy_above_hull_meV_per_atom": 101, "magnetic_order": "none"}, "notes_on_the_results": {"notes": ["The plasma frequency is 5.75 eV along a, 4.30 along c and 4.15 along b, with a root mean square of 4.79. On their own k-mesh, these sums have 0.35 states per eV and atom at the Fermi level.", "The resistivity times λ is 11.8 × 10⁻¹⁶ Ω m² along a, 19.1 along c and 21.6 along b, with a harmonic mean of 16.3."]}, "run_times": {"this_property": ["r²SCAN single point with band energies, 16 runs (20 atoms, 135 k-points): from 14 s (bands at 44 k-points) to 2.2 min (bands at 850 k-points) on 16 vCPUs (Intel Xeon), summing to 21 min.", "BoltzTraP2, band interpolation and Boltzmann transport, 5 runs (20 atoms, 11 bands): from 6 s (44 irreducible k-points) to 32 s (1,701 irreducible k-points) on 4 vCPUs (AMD EPYC), summing to 67 s.", "BoltzTraP2, band interpolation and Boltzmann transport (20 atoms, 11 bands, 5,040 irreducible k-points): 1.8 min on 32 vCPUs (AMD EPYC).", "Together these used 6.6 vCPU-hours."]}}